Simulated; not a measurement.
{"formula": "Rh3Sn2", "space_group": "P-3m1", "property": "plasma frequency and Fermi velocity", "method": {"name": "r²SCAN", "program": "The DFT code and BoltzTraP2 26.3.1", "known_error": "In our tests on 28 metals, its plasma frequencies missed the measured ones by 13% in the median and were mostly too high, most of all in the magnets Fe and FeSn, at 1.7 and 2.6 times the measured."}, "notes": ["BoltzTraP2 interpolated the bands from 231 irreducible k-points. The sums over the Fermi surface are at 300 K, without spin–orbit coupling. The plasma frequency is Drude's, unscreened. All electrons are taken to have one mean free path λ, which isn't calculated. Correlations that make electrons heavier are left out."], "structure": {"cell": {"a": 4.359, "c": 5.409}, "sites": [["Rh", "1a", 0, 0, 0], ["Rh", "2d", "1/3", "2/3", 0.3178], ["Sn", "2d", "1/3", "2/3", 0.7995]], "relaxed_in": "r²SCAN", "starting_structure": "a calculated one from the Open Quantum Materials Database"}, "values": {"plasma_frequency_eV": 4.24, "rms_fermi_velocity_1e5_m_per_s": 6.36, "resistivity_times_mean_free_path_1e-16_ohm_m2": 20.5, "lowest_plasma_frequency_eV": 3.33, "highest_plasma_frequency_eV": 4.63, "resistivity_times_mean_free_path_along_best_axis_1e-16_ohm_m2": 17.7, "resistivity_times_mean_free_path_along_worst_axis_1e-16_ohm_m2": 29.7}, "ground_state": {"method": "r²SCAN", "program": "dft", "energy_above_hull_meV_per_atom": 72, "magnetic_order": "none"}, "notes_on_the_results": {"notes": ["The plasma frequency is 4.63 eV in the ab plane and 3.33 along c, with a root mean square of 4.24. On their own k-mesh, these sums have 0.30 states per eV and atom at the Fermi level.", "The resistivity times λ is 17.7 × 10⁻¹⁶ Ω m² in the ab plane and 29.7 along c, with a harmonic mean of 20.5."]}, "run_times": {"this_property": ["r²SCAN single point with band energies, 3 runs (5 atoms, 486 k-points): from 14 s (bands at 231 k-points) to 41 s (bands at 320 k-points) on 4 vCPUs, summing to 76 s.", "BoltzTraP2, band interpolation and Boltzmann transport, 2 runs (5 atoms, 4 bands): 10 s (101 irreducible k-points) and 11 s (231 irreducible k-points) on 4 vCPUs (AMD EPYC).", "Together these used 6.5 vCPU-minutes."]}}